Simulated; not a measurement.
{"formula": "AlPO4", "space_group": "R-3", "property": "refractive index and optical absorption", "method": {"name": "r²SCAN by independent particles, moved to HSE06's gap, without excitons, local fields, phonons or spin–orbit coupling", "program": "dft", "known_error": "In our tests on 54 crystals with direct gaps over 1.2 eV, it missed the refractive index measured below the gap by 3% on average, while Abbe numbers were about a quarter too high, and absorption near the edge was often only half the measured."}, "notes": ["The onsets share the error of HSE06's gap. In our tests on 19 crystals other than halides to which it gave over 6 eV, HSE06 missed the measured gap, mostly an edge of absorption, by 0.65 eV on average, and was usually too narrow.", "The remaining notes are on the crystal's structure and ground state.", "The gap in r²SCAN is typically 20 to 30% too narrow, by our tests."], "caution": "The crystal's structure or ground state is in some doubt; see the notes after the results.", "values": {"refractive_index_at_long_wavelengths": 1.4, "electronic_permittivity": 1.95, "refractive_index_at_589_nm": 1.4, "birefringence_at_long_wavelengths": 0.001, "birefringence_at_589_nm": 0.001, "abbe_number": 87, "onset_of_direct_absorption_at_1_per_μm_eV": 9.0, "onset_above_band_gap_eV": 1.44, "onset_of_direct_absorption_at_10_per_μm_eV": 9.56, "direct_absorption_at_589_nm_per_μm": 0, "efficiency_of_an_ideal_solar_cell_0.5_μm_thick_by_direct_absorption_percent": 0.0}, "measured": ["Measured on AlPO4 (P3221): electronic permittivity 2.32 (in the basal plane, optical value quoted from Weber's handbook).", "Measured on AlPO4 (P3221): electronic permittivity 2.35 (along c, optical value quoted from Weber's handbook).", "Measured on AlPO4 (cristobalite type): refractive index 1.465 (at 589 nm).", "Measured on AlPO4 (berlinite): refractive index 1.529 (at 589 nm, single tabulated index).", "Measured on AlPO4 (berlinite, P3121): refractive index 1.524 (at 589 nm)."], "structure": {"cell": {"a": 20.885, "c": 5.011}, "sites": [["Al", "18f", 0.0493, 0.2479, 0.3056], ["P", "18f", 0.0505, 0.8049, 0.2091], ["O", "18f", 0.0095, 0.5847, 0.9859], ["O", "18f", 0.0119, 0.2037, 0.608], ["O", "18f", 0.0209, 0.7791, 0.9282], ["O", "18f", 0.1086, 0.5559, 0.8633]], "relaxed_in": "r²SCAN", "starting_structure": "a calculated one from the Materials Project"}, "ground_state": {"method": "r²SCAN", "program": "dft", "energy_above_hull_meV_per_atom": 15, "magnetic_order": "none"}, "notes_on_the_results": {"notes": ["Every transition is moved up by 1.09 eV, which makes the least direct gap 7.61 eV, as in HSE06. The band gap in HSE06 is 7.57 eV, and without phonons nothing is absorbed between the two.", "The transition across r²SCAN's least direct gap, at Γ, is forbidden or nearly so: its Kane energy 2|p|²/m is under 0.01 eV. The first transition at that point whose mean Kane energy is 1 eV or more lies 1.75 eV higher.", "Direct absorption that is under 1 per μm, but can still matter in a thick piece, begins at the least direct gap of 7.61 eV.", "Some polarisation reaches 1 per μm at 8.94 eV, and at 9.04 eV all of them do, a spread of 0.09 eV. By axis, it is first reached at 9.04 eV across c and 8.94 eV along c.", "Up to 15 eV, the mean ε₂, smoothed by 0.1 eV, has peaks of 2.5 at 11.7 eV and 1.8 at 13.5 eV.", "The remaining notes are on the crystal's structure and ground state.", "The crystal lies 15 meV per atom above another structure of this formula, a measured one (COD 9010367) in space group P3_121."]}, "run_times": {"this_property": ["HSE06 single point with band energies (36 atoms, 16 k-points, bands at 1 k-point): 25 s on 16 vCPUs (AMD EPYC).", "r²SCAN single point with independent-particle optics (36 atoms, 32 k-points, 240 bands, k·p interpolation between the k-points): 23 s on 16 vCPUs (AMD EPYC).", "r²SCAN single point with independent-particle optics (36 atoms, 32 k-points, 1 k-point for the optics, 91 empty bands): 23 s on 16 vCPUs (AMD EPYC).", "Together these used 19 vCPU-minutes."]}}